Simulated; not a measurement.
{"formula": "Rb2SiTe2Se", "space_group": "C2/m", "property": "refractive index and optical absorption", "method": {"name": "r²SCAN+rVV10 by independent particles, moved to HSE06's gap, without excitons, local fields, phonons or spin–orbit coupling", "program": "dft", "known_error": "In our tests on 54 crystals with direct gaps over 1.2 eV, it missed the refractive index measured below the gap by 3% on average, while Abbe numbers were about a quarter too high, and absorption near the edge was often only half the measured."}, "notes": ["If p, d or f levels of Te form a band edge, spin–orbit coupling mixes them, which can brighten a weak or forbidden transition, though not one that parity forbids, and can shrink the spread between polarisations.", "The onsets share the error of HSE06's gap. In our tests on 150 semiconductors to which it gave 1 to 4 eV, HSE06 missed the measured gap by 0.3 eV on average, and was up to about 1 eV too narrow in ionic ones.", "Coordinates of k are in the reciprocal axes of the conventional cell.", "The remaining notes are on the crystal's structure and ground state.", "The gap in r²SCAN+rVV10 is typically 20 to 30% too narrow, by our tests."], "caution": "Some of these results are doubtful; see the notes after them.", "structure": {"cell": {"a": 14.584, "b": 7.333, "c": 10.525, "beta": 126.12}, "sites": [["Rb", "4i", 0.0853, 0, 0.3548], ["Rb", "4i", 0.2902, 0, 0.1733], ["Si", "4i", 0.3897, 0, 0.8246], ["Te", "4i", 0.2001, 0, 0.7671], ["Te", "4i", 0.3981, 0, 0.5985], ["Se", "4g", 0, 0.2619, 0]], "relaxed_in": "r²SCAN+rVV10", "starting_structure": "a calculated one from the Open Quantum Materials Database"}, "values": {"refractive_index_at_long_wavelengths": 2.14, "electronic_permittivity": 4.56, "refractive_index_at_589_nm": 2.27, "refractive_index_at_589_nm_by_polarisation": {"along b": 2.09, "at 62° from c": 2.3, "at 26° from a": 2.4}, "birefringence_at_long_wavelengths": 0.223, "birefringence_at_589_nm": 0.309, "abbe_number": null, "onset_of_direct_absorption_at_1_per_μm_eV": 2.81, "onset_above_band_gap_eV": 0.53, "onset_of_direct_absorption_at_10_per_μm_eV": 3.41, "direct_absorption_at_589_nm_per_μm": 0, "efficiency_of_an_ideal_solar_cell_0.5_μm_thick_by_direct_absorption_percent": 6.0}, "ground_state": {"method": "r²SCAN+rVV10", "program": "dft", "energy_above_hull_meV_per_atom": 4, "magnetic_order": "none"}, "notes_on_the_results": {"notes": ["Every transition is moved up by 0.51 eV, which makes the least direct gap 2.28 eV, as in HSE06. That is also its band gap.", "The transition across r²SCAN+rVV10's least direct gap, at the zone-boundary point k = (1, 0, −0.5), is forbidden or nearly so: its Kane energy 2|p|²/m is under 0.01 eV. The first transition at that point whose mean Kane energy is 1 eV or more lies 1.13 eV higher.", "Direct absorption that is under 1 per μm, but can still matter in a thick piece, begins at the least direct gap of 2.28 eV.", "Some polarisation reaches 1 per μm at 2.79 eV, and at 2.98 eV all of them do, a spread of 0.20 eV. The first polarisation lies at 21° from c and the last at 56° from a, 89° apart. In between, the strongest absorption falls back to 1.9 per μm, at 2.93 eV.", "Up to 9 eV, the mean ε₂, smoothed by 0.1 eV, has peaks of 3.7 at 3.9 eV and 8.4 at 6.8 eV.", "The mean index rises by 0.1289 from 656 to 486 nm, for an Abbe number of 9.8, which doesn't count, since the crystal absorbs at or near those wavelengths.", "Sunlight (AM1.5G) offers 9.2 mA/cm² above the band gap of 2.28 eV, of which a film 500 nm thick on a mirror, with no reflection at its front, absorbs 3.3. With only the radiative loss of a perfect absorber with that gap, a film's efficiency would be 6.0%.", "Spin–orbit coupling, which is left out, narrows the least direct gap by 0.09 eV, and may move the onsets by as much."]}, "run_times": {"this_property": ["HSE06 single point with band energies (12 atoms, 3×3×3 k-mesh, bands at 7 k-points): 14 s on 16 vCPUs (AMD EPYC).", "r²SCAN+rVV10 single point with independent-particle optics (12 atoms, 45 k-points, 147 bands, k·p interpolation between the k-points): 69 s on 4 vCPUs (AMD EPYC).", "r²SCAN+rVV10 single point with independent-particle optics (12 atoms, 45 k-points, 1 k-point for the optics, 26 empty bands): 30 s on 4 vCPUs (AMD EPYC).", "Together these used 10 vCPU-minutes."]}}